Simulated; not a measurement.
{"formula": "CoNi6Pd", "space_group": "P4/mmm", "property": "orbital make-up of the electronic states", "method": {"name": "r²SCAN, with Löwdin's projections of the states", "program": "our DFT code", "known_error": "In our tests on 61 crystals, our DFT code and VASP agreed within 0.05 eV on a centre and 1 point on a share nine times in ten, but another choice of orbitals often changes a share by 10 to 60% of itself, and typically moves a centre by 0.1 eV, or by 0.3 for an early metal's d and 0.7 for a metal's p."}, "notes": ["Our DFT code projects the states on free atoms' orbitals, made orthogonal by Löwdin's method, and our own script averages over energy, so counts and shares are approximate.", "A shell's centre is the mean energy of the middle 80% of its filled states, over all its element's atoms, and its marks are the means around their 10% and 90% points. Its count includes its share of the bonds, so a formally empty shell has one too.", "Energies are from the Fermi level, and states are counted down to −12 eV. A shell may have gaps between its marks, so its centre is a mean and needn't be a level. Weight in a distant band can pull a mark far out, and the centre too.", "Densities of states are of both spins, and are converged to about 5%, except beside narrow peaks and in dips. Those at the Fermi level are averaged over about 0.1 eV, so beside a steep edge they take in its tail.", "The rest of the states lies in shells that aren't named, such as most elements' outer s, or in no orbital, as between the atoms. Most metals' empty p shells aren't projected on, so their neighbours' counts and shares take in part of that weight.", "The remaining notes are on the crystal's structure and ground state.", "r²SCAN puts the magnetic metals Cr, Fe and Co too low in energy beside many of their compounds, so one that has been made can seem unstable, most of all where that element is among its competing phases.", "r²SCAN can give a metal moments that are too large, or that the real one lacks, and can choose the wrong order."], "values": {"filled_shells": {"Co 3d": {"electrons_per_atom": 7.7, "centre_eV": -3.27, "lower_mark_eV": -5.2, "upper_mark_eV": -1.1}, "Ni 3d": {"electrons_per_atom": 8.8, "centre_eV": -2.32, "lower_mark_eV": -4.4, "upper_mark_eV": -0.8}, "Pd 4d": {"electrons_per_atom": 9.3, "centre_eV": -3.67, "lower_mark_eV": -5.4, "upper_mark_eV": -1.1}}, "states_at_the_fermi_level_per_eV_per_atom": 0.95, "mean_states_per_eV_per_atom_in_ranges_from_the_fermi_level": {"−1.5 to 0 eV": 1.59, "−0.3 to 0 eV": 0.89, "0 to 0.3 eV": 1.29, "0 to 1.5 eV": 0.75}, "shares_at_the_fermi_level_percent": {"Ni 3d": 74, "Co 3d": 10, "Pd 4d": 6, "the rest": 10}, "states_at_the_fermi_level_per_eV_per_atom_of_its_element": {"Co 3d": 0.75, "Ni 3d": 0.93, "Pd 4d": 0.46}}, "structure": {"cell": {"a": 3.571, "c": 7.003}, "sites": [["Co", "1a", 0, 0, 0], ["Ni", "1c", 0.5, 0.5, 0], ["Ni", "1d", 0.5, 0.5, 0.5], ["Ni", "4i", 0, 0.5, 0.2369], ["Pd", "1b", 0, 0, 0.5]], "relaxed_in": "r²SCAN", "starting_structure": "a calculated one from the Alexandria database"}, "ground_state": {"method": "r²SCAN", "program": "our DFT code", "energy_above_hull_meV_per_atom": 29, "magnetic_order": "ferromagnetic"}, "notes_on_the_results": {"notes": ["Within 1.5 eV of the Fermi level the density of states, per eV and atom and averaged over about 0.1 eV, is highest (2.80) at −1.25 eV. Within 1.5 eV of the Fermi level it is lowest (0.30) at the upper end of that range."]}, "run_times": {"this_property": ["Our DFT code, r²SCAN single point with density of states (8 atoms, 500 k-points, 3,240-point k-mesh for the density of states, spin-polarised): 22 s on 16 vCPUs (AMD EPYC)."]}}